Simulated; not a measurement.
{"material": "amorphous Hf₆₁Si₂₃Al₁₆ oxide", "family": "amorphous high-κ oxides", "design": {"base": "Hf", "second": "Al", "second_percent": 16, "third": "Si", "third_percent": 23, "fourth": null, "fourth_percent": 0, "nitrogen": 0}, "nominal_atomic_percent": {"Al": 5.48, "Hf": 20.89, "O": 65.75, "Si": 7.88}, "method": "One cell of this glass, which learned potentials quenched from the melt and DFT then relaxed. One cell's values scatter about the glass's. Springs kept the hot anions from pairing. So fast a quench leaves more disorder than a real glass has, and the composition may really crystallise or unmix. VASP then calculated the cells in r²SCAN+rVV10 at one k-point, without spin. A cell counts as relaxed if no force is over 0.15 eV/Å. A learned potential proposes how the ions follow a strain or a field, and directions in which it slides are pinned. That can leave one cell's modulus a fifth too high. The moduli are Voigt's averages, an upper bound. Neighbours are counted within 1.32 times the cation's usual distance to its three nearest anions, and their means are over the cations. The mean bond length averages each kind of bond's median. The formation energy is from the elements' crystals and molecules, whose runs had their own cutoff and k-meshes, with no correction. The electrons' responses are plain r²SCAN's. The spectrum is of independent electrons on a finer mesh, with the empty bands raised by HSE06's shift. Tauc's line is fitted where α is 30,000 to 200,000 per cm, and no gap is given where it ends well below the cells' lowest transitions. The index is at 633 nm, from ε∞ in a finite field, with that spectrum's dispersion.", "check_against_measurements": {"summary": "Against measurements on dense films and bulk glasses of oxides and oxynitrides, this method's mean error, and its root-mean-square error in a change, were: density 1% low and 5% (45 cases); Young's modulus 18% low and 21% (29 cases); index 1% high and 3% (34 cases); dielectric constant κ 3% low and 37% (76 cases); Tauc gap 13% low and 23% (31 cases, and 1 with no value). Over amorphous materials of all sorts, they were 1% high and 2% for 50 bond lengths, and 1% high and 13% for 53 coordination numbers. No formation energy or thermal conductivity was compared.", "properties": {"density": {"bar": "met", "least_change_taken_as_resolved": "12%"}, "Young's modulus": {"bar": "missed, with an error in a change of 21% (23% among films), against a bar of 11% and 64% for predicting no change", "least_change_taken_as_resolved": "26%"}, "refractive index": {"bar": "missed, with an error in a change of 4.1% among films, against a bar of 3.5% and 19% for predicting no change", "least_change_taken_as_resolved": "7%"}, "dielectric constant κ": {"bar": "missed, with an error in a change of 37% (45% among films), against a bar of 15% and 90% for predicting no change", "least_change_taken_as_resolved": "57%"}, "Tauc gap": {"bar": "missed, with an error in a change of 23%, against a bar of 9% and 39% for predicting no change", "least_change_taken_as_resolved": "26%"}, "mean bond length": {"bar": "missed, with an error in a change of 2.7% among films, against a bar of 2% and 22% for predicting no change", "least_change_taken_as_resolved": "4%"}, "mean coordination number": {"bar": "missed, with an error in a change of 13% (15% among films), against a bar of 10% and 69% for predicting no change", "least_change_taken_as_resolved": "17%"}}}, "atoms_in_the_cell": {"Al": 6, "Hf": 21, "O": 67, "Si": 8}, "density_g_per_cm3": 7.094, "youngs_modulus_gpa": 150.409, "mean_coordination": 5.629, "mean_bond_length_angstrom": 1.989, "formation_energy_ev_per_atom": -3.478, "static_dielectric_constant": 12.426, "refractive_index": 1.916, "tauc_gap_ev": 5.805, "bulk_modulus_gpa": 121.627, "shear_modulus_gpa": 58.123, "electronic_dielectric_constant": 3.587, "hse06_gap_between_levels_at_gamma_ev": 5.823, "failures": [], "structure_from_the_learned_potential": {"cubic_cell_side_angstrom": 10.706, "positions_angstrom": {"Al": [[0.854, 10.4, 5.267], [3.485, 3.9, 1.749], [6.317, 8.243, 9.1], [2.827, 9.591, 3.533], [10.252, 5.306, 9.517], [1.059, 3.106, 10.39]], "Hf": [[6.485, 3.569, 1.333], [8.815, 10.443, 8.767], [9.304, 1.864, 3.486], [0.622, 4.919, 2.314], [4.579, 9.355, 6.392], [1.865, 4.292, 7.76], [3.069, 6.723, 4.596], [6.831, 1.765, 6.409], [8.184, 7.963, 6.168], [1.418, 0.426, 8.288], [7.662, 0.588, 1.089], [10.03, 2.494, 6.672], [3.56, 1.772, 6.164], [6.68, 9.339, 3.438], [10.264, 7.974, 3.197], [0.479, 7.988, 8.183], [5.861, 5.942, 6.493], [4.591, 3.747, 9.107], [4.442, 0.317, 1.505], [0.544, 10.45, 0.682], [1.839, 1.829, 3.045]], "O": [[8.283, 2.475, 1.811], [0.288, 9.716, 9.354], [5.941, 1.668, 1.374], [2.519, 8.008, 8.618], [8.63, 5.217, 8.894], [9.362, 6.143, 2.958], [2.641, 5.171, 2.807], [4.423, 7.296, 6.323], [1.526, 2.151, 7.002], [4.648, 9.979, 3.324], [8.003, 0.211, 3.127], [2.992, 7.874, 2.718], [8.814, 8.661, 4.363], [6.854, 3.53, 10.024], [10.681, 4.553, 0.37], [0.93, 9.675, 6.856], [7.752, 0.219, 7.103], [2.875, 6.559, 0.214], [0.86, 5.942, 8.478], [4.951, 7.536, 9.817], [10.166, 1.026, 8.006], [7.244, 4.851, 2.56], [3.698, 5.572, 8.607], [3.079, 8.744, 5.09], [3.128, 3.021, 4.496], [7.016, 0.522, 9.743], [0.895, 9.29, 3.877], [4.324, 0.411, 10.191], [6.902, 7.463, 2.925], [4.621, 4.126, 0.395], [4.989, 3.876, 2.812], [0.15, 3.552, 8.794], [3.581, 2.057, 2.074], [10.449, 1.062, 5.157], [2.399, 10.684, 2.121], [0.143, 3.28, 3.459], [1.25, 1.267, 10.258], [5.206, 0.567, 5.79], [7.831, 8.7, 9.964], [7.523, 6.177, 5.559], [8.153, 2.887, 7.708], [5.544, 9.707, 8.303], [3.245, 0.127, 7.382], [3.691, 3.522, 7.18], [2.064, 5.851, 6.176], [0.073, 0.923, 2.345], [5.546, 3.05, 5.37], [6.195, 4.556, 7.928], [0.793, 6.363, 4.203], [9.58, 8.741, 1.361], [0.776, 6.914, 1.749], [8.056, 6.597, 0.766], [6.277, 9.858, 1.434], [9.202, 8.771, 7.727], [6.768, 7.386, 7.658], [2.601, 3.415, 9.497], [10.278, 7.058, 6.375], [4.58, 5.364, 4.846], [1.74, 3.34, 1.399], [8.386, 2.444, 5.235], [5.394, 1.827, 8.182], [9.343, 0.333, 0.027], [2.359, 0.567, 4.692], [6.393, 8.952, 5.446], [0.052, 4.375, 6.186], [1.813, 8.909, 0.563], [10.062, 7.197, 9.887]], "Si": [[7.594, 4.065, 8.681], [3.486, 6.985, 9.439], [2.197, 7.549, 1.294], [7.844, 6.284, 2.37], [8.907, 7.815, 0.134], [0.464, 5.879, 5.742], [4.575, 3.81, 4.345], [5.509, 0.453, 9.108]]}}, "structure_relaxed_by_dft": {"cubic_cell_side_angstrom": 10.682, "positions_angstrom": {"Al": [[0.853, 10.378, 5.259], [3.474, 3.903, 1.735], [6.307, 8.22, 9.095], [2.817, 9.578, 3.533], [10.233, 5.296, 9.483], [1.054, 3.106, 10.366]], "Hf": [[6.469, 3.564, 1.326], [8.81, 10.424, 8.749], [9.268, 1.872, 3.474], [0.612, 4.923, 2.306], [4.546, 9.321, 6.403], [1.867, 4.28, 7.728], [3.068, 6.713, 4.582], [6.814, 1.74, 6.391], [8.151, 7.976, 6.168], [1.421, 0.427, 8.286], [7.643, 0.582, 1.082], [10.008, 2.486, 6.657], [3.551, 1.762, 6.14], [6.665, 9.321, 3.435], [10.235, 7.959, 3.205], [0.481, 7.97, 8.165], [5.858, 5.924, 6.462], [4.588, 3.734, 9.074], [4.423, 0.319, 1.508], [0.542, 10.431, 0.694], [1.822, 1.844, 3.044]], "O": [[8.267, 2.47, 1.789], [0.288, 9.694, 9.343], [5.923, 1.663, 1.379], [2.542, 8.001, 8.578], [8.612, 5.21, 8.854], [9.349, 6.124, 2.957], [2.637, 5.167, 2.804], [4.409, 7.271, 6.292], [1.531, 2.141, 6.984], [4.627, 9.969, 3.321], [7.973, 0.226, 3.133], [2.992, 7.864, 2.708], [8.775, 8.662, 4.351], [6.835, 3.514, 9.995], [10.646, 4.551, 0.366], [0.928, 9.656, 6.845], [7.743, 0.184, 7.069], [2.851, 6.529, 0.205], [0.87, 5.933, 8.451], [4.951, 7.512, 9.83], [10.156, 1.028, 7.995], [7.231, 4.815, 2.596], [3.713, 5.56, 8.578], [3.053, 8.728, 5.087], [3.101, 3.025, 4.484], [7.005, 0.527, 9.722], [0.893, 9.281, 3.86], [4.308, 0.419, 10.167], [6.879, 7.442, 2.912], [4.608, 4.115, 0.38], [4.978, 3.86, 2.793], [0.15, 3.55, 8.768], [3.556, 2.063, 2.072], [10.429, 1.064, 5.144], [2.381, 10.665, 2.122], [0.136, 3.285, 3.455], [1.248, 1.272, 10.245], [5.19, 0.541, 5.775], [7.818, 8.682, 9.951], [7.525, 6.18, 5.538], [8.142, 2.847, 7.704], [5.535, 9.673, 8.295], [3.244, 0.125, 7.374], [3.695, 3.518, 7.152], [2.063, 5.83, 6.155], [0.059, 0.921, 2.351], [5.521, 3.011, 5.341], [6.195, 4.525, 7.882], [0.792, 6.365, 4.189], [9.552, 8.722, 1.364], [0.771, 6.915, 1.747], [8.035, 6.556, 0.773], [6.257, 9.827, 1.428], [9.194, 8.744, 7.728], [6.743, 7.368, 7.644], [2.595, 3.408, 9.468], [10.257, 7.051, 6.355], [4.578, 5.347, 4.827], [1.73, 3.348, 1.396], [8.364, 2.439, 5.229], [5.388, 1.814, 8.149], [9.33, 0.346, 0.027], [2.356, 0.566, 4.681], [6.359, 8.92, 5.43], [0.053, 4.36, 6.169], [1.83, 8.899, 0.541], [10.047, 7.175, 9.87]], "Si": [[7.583, 4.044, 8.656], [3.489, 6.967, 9.418], [2.193, 7.539, 1.283], [7.819, 6.25, 2.383], [8.885, 7.783, 0.143], [0.462, 5.864, 5.723], [4.557, 3.797, 4.323], [5.496, 0.448, 9.087]]}}, "run_times": ["melt and quench on the learned potential PET-MAD-S 1.6 (with VASP's single points, to correct its pressure), 6 runs (97 to 102 atoms): 4,662 to 8,701 s each on 4 vCPUs (AMD EPYC).", "r²SCAN+rVV10 relaxation in VASP, 6 runs (97 to 102 atoms): 308 to 399 s each on 16 vCPUs (AMD EPYC, Intel Xeon).", "r²SCAN response to a field in VASP, 4 runs (97 to 102 atoms): 867 to 1,455 s each on 16 vCPUs (AMD EPYC, Intel Xeon).", "r²SCAN+rVV10 force constants in VASP, 4 runs (97 to 102 atoms): 561 to 931 s each on 16 vCPUs (AMD EPYC, Intel Xeon).", "r²SCAN+rVV10 elastic constants in VASP, 6 runs (97 to 102 atoms): 855 to 1,695 s each on 16 vCPUs (AMD EPYC, Intel Xeon).", "HSE06 levels in VASP, 4 runs (97 to 102 atoms): 185 to 230 s each on 16 vCPUs (AMD EPYC, Intel Xeon).", "r²SCAN optical spectrum in VASP, 4 runs (97 to 102 atoms): 622 to 1,035 s each on 16 vCPUs (AMD EPYC, Intel Xeon)."]}